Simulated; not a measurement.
{"material": "amorphous SiO₂/largely crystalline HfO₂ with an oxide layer of 50% B and 50% Ca, at 10.9×10¹⁴ cations/cm²", "family": "thinner and thicker dipole layers between amorphous silica and largely crystalline hafnia", "design": {"dopant": "B", "codopant": "Ca", "share": 50, "cations": 12}, "added_cations_1e14_per_cm2": {"B": 5.44, "Ca": 5.44}, "method": "Learned potentials made this structure. NEP89 quenched the two films, and PET-MAD relaxed them, and then, with every mass set to 25 u, melted the middle of the stack at 5000 K, held it at 3200 K for 4.5 ps, cooled it to 1400 K in 9 ps and then to 100 K, and relaxed it. r²SCAN at 500 eV (PAW, Γ point, dipole correction) then relaxed it for up to 12 steps, towards 0.12 eV/Å. Atoms tagged 0 stayed where the potentials put them, and those tagged 2 moved as one body. The undoped stacks' and crystalline oxides' values were calculated beforehand in the DFT code, with the same PAW files. A threshold shift is the vacuum step of a blank, which is the same stack with a layer of HfO₂, less this stack's. The blank's layer has as many cations as this one. What HSE06 adds to the blank is taken from a blank with eight. No cell was tested for whether bonds still join the silica to the hafnia.", "check_against_measurements": "At this dose the method failed its check. With La, Al and Y, mean shifts from the blank were 0.37 V off, where predicting no shift gives 0.29, though the three came out in the measured order. From the stack with no layer, which wasn't the check's zero, they were 0.20 V off. The measured values were interpolated or scaled from other doses, and the other elements and quantities are unchecked at this one. No measured shift was compared for B. No measured shift was compared for Ca.", "limits": "There is no silicon channel, gate metal or fixed charge, and the layer was put at the interface by hand. The potentials have no explicit long-range electrostatics. PET-MAD's energies favour large dipoles more than r²SCAN's do, so it probably exaggerates differences between layers. The slab's free faces can set its gap. The melt's height is fixed by an assumed volume for each oxide, which the added thickness mostly repeats.", "note": "This is one small glass. Its step scatters from glass to glass by 0.6 to 1.2 V, depending on the layer, so only the mean of many is a prediction. A state's shares are as the DFT code divides it among the atoms, and another division would give other shares.", "zero_of_the_shifts": "The blank only adds HfO₂ to HfO₂, which should shift nothing, yet its vacuum step lies 0.41 ± 0.05 V from that of the stack with no layer, for an unknown cause. So the zero of these shifts is unsure by about that much, and those from the blank were mostly more negative than the measured ones.", "threshold_shift_of_all_cells_V": {"mean": -0.853, "standard_error": 0.074, "cells": 128, "mean_from_the_stack_with_no_layer": -0.443}, "r2SCAN": {"vacuum_step_hafnia_less_silica_eV": -1.347, "slab_gap_eV": 4.147, "highest_filled_state_shares": {"O": 0.95, "Si": 0.0, "Hf": 0.04, "Ca": 0.0, "B": 0.01}, "lowest_empty_state_shares": {"O": 0.43, "Si": 0.0, "Hf": 0.57, "Ca": 0.0, "B": 0.0}, "threshold_shift_V": 0.25, "largest_force_left_eV_per_angstrom": 0.092, "dopants": {"B": {"effective_coordination_number": 2.94, "oxygen_bond_angstrom": 1.377, "share_of_its_oxygens_on_Si": 0.24, "share_of_its_oxygens_on_Hf": 0.53}, "Ca": {"effective_coordination_number": 4.87, "oxygen_bond_angstrom": 2.372, "share_of_its_oxygens_on_Si": 0.36, "share_of_its_oxygens_on_Hf": 0.55}}, "Si_O_Si_bridges": 43, "oxygens_on_one_Si": 10, "O_O_bonds": 0}, "structure_from_the_learned_potentials": {"cell_angstrom": [10.5, 10.5, 30.0], "elements": "O O Si O Si Si Si O O O O Si O O O O O O O Si O Si O Si O Si Si O O Si O Si O O O O O Si O O Si O Si Si O O Si O O O O Si Si O O O Si O Si O O O O O O O O Si O Si Si O O O O O Hf O O Hf Hf Hf O O Hf O O O O O Hf O O Hf Hf Hf Hf O O O O O Hf O Hf O O O Hf O O O O O O O Hf Hf Hf Hf Hf O Hf Hf O O O O O O Hf O O Hf O O O Hf O O Hf O O O Ca O B Ca O O Ca B Ca O Ca B B O O Ca O O O O O O B O O O B", "tags": "101011100100100101101010100100100100001110111010000001001110011101100010112121111111211222211212121111211221211222221111112121111111211112211111111111111111111111111111111", "positions_angstrom": [[3.515, 1.375, 10.012], [4.858, 1.587, 7.628], [4.985, 6.888, 9.49], [4.294, 5.002, 6.706], [10.273, 1.514, 10.698], [1.374, 9.152, 13.574], [3.142, 6.195, 11.725], [9.667, 4.363, 6.11], [8.791, 8.791, 8.254], [0.638, 10.32, 14.393], [9.619, 6.216, 7.774], [8.195, 3.984, 6.731], [4.263, 5.83, 10.518], [8.882, 0.385, 5.159], [7.023, 5.058, 6.375], [9.928, 3.055, 10.264], [2.601, 3.229, 5.894], [3.0, 9.512, 13.708], [7.381, 2.532, 10.64], [2.325, 1.642, 5.995], [1.624, 6.325, 11.174], [7.65, 1.052, 6.005], [3.566, 7.69, 12.103], [9.894, 7.629, 8.51], [5.552, 9.184, 12.673], [5.708, 5.776, 6.963], [1.197, 8.036, 6.234], [9.757, 6.441, 12.351], [0.794, 8.129, 7.832], [0.125, 5.529, 6.68], [5.688, 8.174, 10.168], [8.999, 10.402, 8.26], [2.305, 1.253, 7.598], [1.466, 5.784, 15.926], [0.942, 1.291, 5.253], [7.701, 0.554, 7.557], [5.988, 5.991, 8.55], [3.509, 1.893, 8.505], [7.194, 10.276, 11.037], [7.578, 7.638, 11.724], [1.062, 7.344, 15.816], [0.524, 9.231, 5.382], [6.509, 8.832, 11.409], [4.236, 8.472, 13.35], [5.845, 10.263, 15.666], [8.339, 3.732, 8.328], [0.36, 7.291, 11.483], [3.242, 3.494, 8.515], [4.696, 9.592, 7.071], [5.389, 7.23, 6.301], [7.774, 2.646, 5.952], [4.857, 0.524, 6.37], [4.173, 8.086, 6.979], [8.184, 5.113, 10.629], [3.883, 7.493, 8.472], [3.593, 0.827, 5.386], [8.438, 3.645, 9.951], [1.121, 7.677, 14.237], [8.221, 6.152, 11.922], [1.544, 5.079, 7.34], [6.196, 0.616, 5.472], [9.28, 1.225, 11.996], [10.113, 7.875, 16.412], [10.083, 7.524, 10.085], [0.556, 6.672, 5.614], [9.526, 0.501, 9.664], [3.326, 2.106, 12.23], [10.387, 0.167, 5.739], [2.803, 8.039, 6.118], [2.924, 4.26, 7.11], [7.619, 1.233, 11.692], [10.269, 0.291, 7.35], [4.702, 6.587, 17.349], [8.382, 0.966, 22.034], [6.008, 4.441, 23.017], [5.972, 2.952, 16.838], [1.734, 6.188, 23.994], [4.918, 6.134, 21.558], [2.248, 8.216, 16.48], [8.818, 4.427, 19.935], [5.812, 9.715, 19.202], [5.845, 6.053, 18.924], [3.949, 0.957, 16.516], [8.36, 7.906, 22.018], [9.419, 0.939, 23.772], [7.52, 4.775, 18.3], [2.606, 7.86, 20.324], [6.007, 0.941, 23.024], [8.205, 2.689, 24.118], [3.063, 7.939, 23.955], [6.896, 6.193, 22.399], [1.329, 1.354, 11.017], [0.121, 8.148, 20.702], [1.734, 9.685, 23.998], [3.963, 7.911, 21.97], [6.897, 2.69, 22.399], [8.578, 1.113, 19.954], [8.203, 6.183, 24.114], [4.842, 4.347, 19.273], [7.336, 6.176, 20.43], [5.04, 1.037, 19.153], [9.897, 4.18, 17.029], [9.42, 4.439, 23.759], [4.913, 7.872, 19.638], [7.78, 3.779, 16.564], [3.059, 0.937, 23.945], [10.482, 2.681, 23.056], [2.21, 2.957, 18.815], [6.897, 9.691, 22.402], [8.434, 4.464, 21.998], [0.45, 4.415, 20.677], [8.202, 9.685, 24.125], [10.481, 6.186, 23.058], [10.481, 9.685, 23.067], [6.006, 7.941, 23.026], [0.694, 4.434, 24.832], [4.03, 4.422, 22.201], [3.943, 0.954, 22.055], [3.219, 7.84, 18.244], [4.46, 2.743, 18.123], [1.135, 2.487, 20.39], [7.549, 0.382, 18.27], [9.419, 7.939, 23.768], [1.601, 4.315, 17.35], [3.061, 4.441, 23.944], [2.546, 9.59, 22.17], [2.566, 0.966, 20.582], [4.986, 9.744, 21.362], [7.429, 2.712, 20.422], [1.983, 6.061, 18.611], [1.068, 6.359, 20.404], [4.89, 2.688, 21.648], [0.693, 0.939, 24.841], [8.661, 7.864, 19.836], [9.66, 9.066, 18.454], [3.381, 5.109, 12.842], [0.028, 0.664, 20.41], [1.732, 2.686, 23.992], [0.692, 7.933, 24.839], [7.502, 9.711, 20.44], [1.452, 9.696, 20.33], [2.442, 6.056, 22.075], [9.712, 2.689, 19.311], [2.398, 2.928, 22.087], [9.242, 1.129, 14.329], [5.655, 4.042, 14.039], [8.081, 0.443, 17.004], [3.846, 5.462, 15.097], [7.148, 7.889, 18.38], [8.686, 9.793, 16.405], [1.81, 0.27, 16.411], [6.699, 4.904, 14.151], [6.273, 7.968, 16.118], [7.134, 5.308, 15.4], [4.866, 3.688, 11.906], [10.219, 3.364, 15.922], [2.72, 1.632, 11.164], [4.71, 9.33, 17.469], [6.988, 1.503, 13.121], [5.402, 1.802, 14.746], [7.296, 5.39, 13.003], [9.71, 6.187, 19.402], [4.711, 7.523, 14.54], [8.214, 1.605, 16.351], [3.372, 3.854, 16.684], [0.79, 8.763, 12.072], [9.494, 8.882, 17.127], [2.142, 9.643, 18.523], [0.888, 2.67, 16.065], [9.278, 3.341, 14.95], [4.817, 10.385, 16.526]]}, "structure_after_r2SCAN": {"cell_angstrom": [10.5, 10.5, 30.0], "elements": "O O Si O Si Si Si O O O O Si O O O O O O O Si O Si O Si O Si Si O O Si O Si O O O O O Si O O Si O Si Si O O Si O O O O Si Si O O O Si O Si O O O O O O O O Si O Si Si O O O O O Hf O O Hf Hf Hf O O Hf O O O O O Hf O O Hf Hf Hf Hf O O O O O Hf O Hf O O O Hf O O O O O O O Hf Hf Hf Hf Hf O Hf Hf O O O O O O Hf O O Hf O O O Hf O O Hf O O O Ca O B Ca O O Ca B Ca O Ca B B O O Ca O O O O O O B O O O B", "tags": "101011100100100101101010100100100100001110111010000001001110011101100010112121111111211222211212121111211221211222221111112121111111211112211111111111111111111111111111111", "positions_angstrom": [[3.53, 1.435, 10.038], [4.858, 1.587, 7.628], [4.955, 6.836, 9.484], [4.294, 5.002, 6.706], [10.276, 1.456, 10.726], [1.384, 8.78, 13.609], [3.09, 6.018, 11.636], [9.667, 4.363, 6.11], [8.791, 8.791, 8.254], [0.578, 9.837, 14.495], [9.619, 6.216, 7.774], [8.195, 3.984, 6.731], [4.219, 5.722, 10.428], [8.882, 0.385, 5.159], [7.023, 5.058, 6.375], [9.917, 2.992, 10.287], [2.601, 3.229, 5.894], [2.989, 9.204, 13.792], [7.386, 2.403, 10.621], [2.325, 1.642, 5.995], [1.574, 6.165, 11.08], [7.65, 1.052, 6.005], [3.526, 7.5, 12.065], [9.894, 7.629, 8.51], [5.491, 9.044, 12.674], [5.708, 5.776, 6.963], [1.197, 8.036, 6.234], [9.715, 6.274, 12.313], [0.794, 8.129, 7.832], [0.125, 5.529, 6.68], [5.678, 8.086, 10.188], [8.999, 10.402, 8.26], [2.305, 1.253, 7.598], [1.443, 5.249, 15.759], [0.942, 1.291, 5.253], [7.701, 0.554, 7.557], [5.988, 5.991, 8.55], [3.509, 1.893, 8.505], [7.211, 10.13, 11.046], [7.527, 7.502, 11.801], [1.042, 6.81, 15.677], [0.524, 9.231, 5.382], [6.491, 8.71, 11.438], [4.235, 8.212, 13.332], [5.798, 9.882, 15.497], [8.339, 3.732, 8.328], [0.321, 7.122, 11.452], [3.242, 3.494, 8.515], [4.696, 9.592, 7.071], [5.389, 7.23, 6.301], [7.774, 2.646, 5.952], [4.857, 0.524, 6.37], [4.173, 8.086, 6.979], [8.11, 5.005, 10.624], [3.883, 7.493, 8.472], [3.593, 0.827, 5.386], [8.422, 3.558, 9.947], [1.197, 7.232, 14.117], [8.162, 6.001, 11.942], [1.544, 5.079, 7.34], [6.196, 0.616, 5.472], [9.278, 1.114, 12.002], [10.06, 7.289, 16.219], [10.043, 7.473, 10.083], [0.556, 6.672, 5.614], [9.535, 0.464, 9.668], [3.366, 1.779, 12.347], [10.387, 0.167, 5.739], [2.803, 8.039, 6.118], [2.924, 4.26, 7.11], [7.621, 1.104, 11.684], [10.269, 0.291, 7.35], [4.687, 6.077, 17.162], [8.328, 0.374, 21.918], [5.948, 3.864, 22.905], [6.007, 2.359, 16.668], [1.673, 5.61, 23.882], [4.85, 5.569, 21.488], [2.206, 7.656, 16.399], [8.794, 3.848, 19.827], [5.745, 9.198, 19.097], [5.88, 5.517, 18.698], [3.917, 0.492, 16.458], [8.306, 7.327, 21.906], [9.358, 0.362, 23.66], [7.543, 4.178, 18.184], [2.593, 7.288, 20.213], [5.946, 0.364, 22.912], [8.144, 2.112, 24.007], [3.002, 7.362, 23.844], [6.836, 5.616, 22.287], [1.336, 1.28, 11.04], [0.088, 7.574, 20.581], [1.673, 9.108, 23.886], [3.908, 7.335, 21.888], [6.836, 2.113, 22.288], [8.536, 0.53, 19.848], [8.142, 5.606, 24.002], [4.855, 3.817, 19.085], [7.274, 5.608, 20.311], [5.003, 0.515, 19.061], [9.953, 3.617, 16.958], [9.36, 3.862, 23.647], [4.911, 7.298, 19.471], [7.806, 3.205, 16.445], [2.998, 0.36, 23.833], [10.421, 2.104, 22.944], [2.194, 2.396, 18.666], [6.836, 9.114, 22.29], [8.376, 3.896, 21.889], [0.433, 3.837, 20.559], [8.141, 9.108, 24.013], [10.42, 5.609, 22.946], [10.42, 9.108, 22.955], [5.945, 7.364, 22.914], [0.633, 3.857, 24.72], [3.978, 3.851, 22.102], [3.881, 0.388, 21.945], [3.206, 7.276, 18.13], [4.475, 2.207, 17.952], [1.107, 1.912, 20.237], [7.471, -0.241, 18.171], [9.358, 7.362, 23.656], [1.639, 3.787, 17.196], [3.0, 3.864, 23.832], [2.492, 9.019, 22.069], [2.518, 0.398, 20.469], [4.926, 9.168, 21.248], [7.391, 2.127, 20.322], [1.977, 5.502, 18.487], [1.043, 5.787, 20.278], [4.838, 2.121, 21.539], [0.633, 0.362, 24.729], [8.625, 7.285, 19.72], [9.642, 8.446, 18.294], [3.315, 4.866, 12.689], [-0.015, 0.066, 20.262], [1.672, 2.109, 23.88], [0.632, 7.356, 24.727], [7.448, 9.12, 20.328], [1.431, 9.118, 20.228], [2.377, 5.491, 21.97], [9.674, 2.105, 19.213], [2.342, 2.342, 21.978], [9.205, 0.607, 14.291], [5.59, 3.761, 13.88], [8.063, -0.169, 16.933], [3.83, 5.099, 14.977], [7.178, 7.249, 18.215], [8.54, 9.137, 16.291], [1.78, -0.173, 16.426], [6.672, 4.554, 14.086], [6.31, 7.573, 15.992], [7.154, 4.777, 15.356], [4.788, 3.462, 11.776], [10.249, 2.807, 15.844], [2.727, 1.49, 11.227], [4.741, 8.846, 17.314], [6.956, 1.298, 13.104], [5.14, 1.41, 14.514], [7.273, 5.215, 13.022], [9.68, 5.61, 19.318], [4.75, 7.166, 14.414], [8.369, 1.012, 16.388], [3.41, 3.353, 16.513], [0.786, 8.558, 12.09], [9.429, 8.26, 16.973], [2.17, 9.091, 18.437], [0.926, 2.122, 15.939], [9.285, 2.789, 14.886], [4.813, 9.939, 16.401]]}, "run_times": ["melt and quench of 2 cells with the learned potential PET-MAD, 64 runs (171 atoms): 2,069 to 6,524 s each on 4 vCPUs (AMD EPYC, Intel Xeon).", "r²SCAN relaxation, 128 runs (171 atoms): 123 to 849 s each on 16 vCPUs (AMD EPYC, Intel Xeon).", "HSE06 single point, 4 runs (171 atoms): 473 to 707 s each on 16 vCPUs (AMD EPYC)."]}